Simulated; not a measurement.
{"material": "amorphous Si₈₄Al₁₆ oxide", "nominal_atomic_percent": {"Al": 5.48, "O": 65.75, "Si": 28.77}, "how_its_cells_were_made": "The learned potential PET-MAD-S 1.6 cooled 6 melts of about 101 atoms (starting temperature 4300 to 4500 K) at 94 to 99 K/ps, with its pressure corrected to DFT's, to 45% of their starting temperature, and then to 300 K in a few ps. VASP, in r²SCAN+rVV10 without spin, then relaxed each glass's atoms and volume at 0 K. Springs kept the hot anions from pairing. So fast a quench leaves more disorder than a real glass has, and the composition may really crystallise or unmix.", "cell": "Number 5 of 6. One cell's values scatter about the glass's.", "atoms_in_the_cell": {"Al": 6, "O": 67, "Si": 29}, "structure": {"method": "A learned potential's quench, last relaxed in r²SCAN+rVV10 by our DFT code.", "cubic_cell_side_angstrom": 11.239, "positions_angstrom": {"Al": [[2.63, 3.65, 9.56], [3.2, 7.27, 6.85], [1.52, 9.6, 8.76], [4.59, 6.26, 1.76], [6.95, 2.81, 2.04], [7.02, 9.88, 4.8]], "O": [[2.76, 10.77, 4.6], [1.77, 5.89, 6.6], [4.57, 0.13, 2.68], [3.12, 3.09, 2.82], [7.86, 7.29, 1.95], [6.87, 10.16, 8.96], [8.43, 0.35, 10.5], [2.63, 3.65, 5.35], [4.2, 6.47, 7.94], [6.86, 0.4, 1.42], [3.73, 7.85, 5.34], [2.48, 5.9, 4.13], [4.82, 10.96, 0.07], [5.59, 7.05, 0.63], [2.32, 9.89, 2.23], [4.2, 1.62, 4.79], [1.57, 8.41, 4.13], [6.01, 9.29, 1.96], [0.16, 1.46, 10.2], [7.67, 8.31, 4.79], [8.71, 2.23, 5.82], [2.29, 0.41, 0.14], [8.51, 3.46, 8.08], [1.83, 5.23, 9.17], [7.47, 8.82, 11.1], [1.91, 7.89, 7.94], [5.76, 2.62, 0.78], [7.23, 2.01, 3.57], [0.0, 9.87, 0.91], [6.2, 1.5, 9.59], [8.82, 8.31, 8.82], [6.46, 5.14, 7.98], [7.28, 5.62, 4.88], [0.79, 11.07, 8.16], [3.07, 10.27, 9.22], [5.41, 10.42, 4.97], [9.28, 11.04, 1.82], [6.24, 7.35, 6.62], [10.01, 7.55, 0.46], [8.8, 6.74, 6.69], [8.66, 5.76, 9.22], [10.64, 2.0, 7.68], [5.24, 6.28, 3.35], [6.89, 4.45, 2.51], [1.15, 4.72, 2.07], [9.84, 1.56, 3.63], [2.04, 3.06, 0.22], [8.19, 11.09, 4.76], [0.22, 10.63, 3.5], [4.32, 3.39, 9.84], [10.05, 3.82, 2.47], [1.26, 7.64, 0.98], [6.97, 3.91, 10.19], [3.4, 7.6, 2.45], [0.49, 8.74, 9.88], [10.27, 6.28, 2.81], [8.24, 0.86, 7.96], [0.26, 4.73, 4.58], [10.89, 6.58, 8.21], [3.56, 5.06, 1.09], [8.69, 2.15, 1.25], [0.2, 1.7, 1.52], [9.83, 8.74, 2.84], [5.13, 4.0, 4.48], [6.29, 7.57, 9.17], [3.28, 9.0, 0.1], [1.88, 2.39, 8.61]], "Si": [[5.72, 2.86, 10.43], [0.61, 1.38, 8.59], [0.09, 8.43, 0.13], [8.32, 0.57, 0.83], [3.35, 10.54, 10.75], [7.65, 4.54, 8.88], [6.72, 8.06, 1.09], [5.78, 6.61, 7.97], [7.53, 7.0, 5.69], [7.37, 0.45, 9.24], [10.08, 2.26, 2.22], [9.06, 2.13, 7.38], [9.46, 7.41, 2.0], [1.22, 6.33, 8.19], [3.8, 3.1, 4.33], [1.17, 1.58, 0.2], [4.28, 0.09, 4.29], [11.08, 4.92, 3.0], [2.51, 3.99, 1.6], [1.73, 4.97, 5.21], [8.42, 1.41, 4.46], [7.37, 8.71, 9.49], [2.89, 7.45, 4.05], [2.52, 8.54, 1.4], [10.48, 10.1, 2.32], [1.68, 9.99, 3.71], [5.51, 10.78, 1.52], [6.19, 5.07, 3.81], [9.29, 6.86, 8.23]]}}, "density": {"method": "The volume that VASP's r²SCAN+rVV10 gave after the learned potential's quench.", "known_error": "It was 4% from the measured density (root mean square) in 45 oxide glasses and dense films.", "g_per_cm3": 2.4}, "thermal_conductivity": {"method": "Calculated by the harmonic theory of Allen and Feldman, in r²SCAN+rVV10 without spin, by our plane-wave PAW DFT code. That relaxed the cell's atoms again at its volume, to 0.003 eV/Å, and found its force constants by perturbation theory, at 500 eV and Γ. They were interpolated to 4×4×4 wavevectors, with the long-ranged forces of the Born charges. A mode's diffusivity sums its couplings to the others by the heat flux, and we gave that sum's delta function a Gaussian's standard deviation of 1.5 meV, which is four spacings of the lower half of the modes. The modes have Bose–Einstein statistics, and the structure is frozen at every temperature. Anharmonicity, the long free paths of sound waves, any electrons' heat and a film's interfaces are left out.", "known_error": "It usually reads low, and it failed its check on films. For about 55 bulk oxide glasses at room temperature, it gave a median 0.8 of the measured value, and 0.65 to 1.1 for eight in ten. About a quarter of those were measured as diffusivities, which we multiplied by our own heat capacities. For 19 oxide and nitride films the median was 0.8 too, but that range was 0.5 to 1.6, and it predicted the changes between one laboratory's films no better than assuming none. In–Zn and In–Ga–Zn oxides read 0.45 to 0.75, and no oxide of Hf or Zr could be checked. Other temperatures are nearly unchecked, and the cold values can be much lower still, as Si₃N₄'s was at 100 K.", "at_300_k_w_per_m_k": 0.936, "along_x_y_and_z_at_300_k_w_per_m_k": [1.01, 1.03, 0.769], "by_temperature_w_per_m_k": {"100 K": 0.442, "150 K": 0.633, "200 K": 0.767, "250 K": 0.863, "300 K": 0.936, "400 K": 1.03, "500 K": 1.1, "600 K": 1.14}}, "dielectric_response": {"method": "Perturbation theory in r²SCAN+rVV10 by our DFT code, on a shifted 2×2×2 mesh, with the ions' part from the harmonic modes at Γ. One soft mode can dominate that part in a cell.", "known_error": "These weren't themselves checked against measurements. In 356 oxide cells both constants were a median 2% above those of a method in VASP, whose static constant erred by about 25% against measured oxides. That one was 1.6 to 1.8 times too high for five of nine films with much La or Zr, and only 0.4 to 0.6 of the four highest measured constants, those of Nb₂O₅, SrTa₂O₆, LaLuO₃ and a bismuth borate.", "electronic_dielectric_constant": 2.27, "static_dielectric_constant": 4.5, "mean_born_charges_e": {"Al": 2.68, "O": -1.62, "Si": 3.18}}, "run_times": ["r²SCAN+rVV10 relaxation, perturbation theory with a field and Allen–Feldman sums in our DFT code (102 atoms): 466 s on 16 vCPUs (AMD EPYC)."]}